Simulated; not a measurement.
{"formula": "Sm2O2S", "space_group": "P-3m1", "property": "lattice thermal conductivity", "of": {"temperature_K": 600}, "method": {"name": "the phonons' Boltzmann equation with three-phonon, four-phonon and isotope scattering, and wave-like tunnelling between branches, on forces from r²SCAN", "program": "Our DFT code, phono3py 4.13 and FourPhonon 1.3, with our own scripts for the force constants", "known_error": "In our test of r²SCAN near 300 K on 44 crystals that are bonded in three dimensions, it lay typically 13% above single crystals' measured values and 50% above polycrystals', and one in ten was off by a factor of 2."}, "notes": ["The conductivity is a mean over directions, for the perfect lattice as it is at 0 K, whether or not that survives to this temperature.", "The force constants were fitted to the forces in 114 randomly displaced supercells, with Born charges found by perturbation theory in our DFT code with r²SCAN.", "The strongest bonds set the cubic forces' share, which says little of a loosely held atom.", "The carriers' medians are weighted by the heat that each mode carries, and that of the free path needn't be the product of the other two. These medians follow whichever modes still carry the heat, so more scattering can raise them.", "Branches are counted from the lowest at each wavevector.", "The phonons' mesh has 2,601 wavevectors, and a listed mode's share of the heat is that of all its equivalent wavevectors together. The modes nearest Γ also stand for the longer waves that the mesh misses, so their shares, and those of the lowest frequencies, depend on the mesh.", "Tunnelling between branches is in the conductivity, and is left out of the shares of the heat and of the medians.", "The grains' walls are taken to scatter every phonon. The values by axis within one grain have the bulk crystal's tunnelling.", "The 4f levels of Sm, which scatter phonons and hold heat in a real crystal, are left out.", "Wavevectors q are in the reciprocal axes of the conventional cell.", "Our tests of these vibrations against measurement had no crystal with a partly filled 4f shell in the core.", "The remaining notes are on the crystal's structure and ground state.", "Sm is calculated as trivalent, with its 4f electrons held in the core, so their moment and levels are left out. Its PAW file is pslibrary's, regenerated with an added f projector that was set by agreement with VASP.", "Sm's empty 4f level may really lie below the conduction band, and narrow the gap.", "The gap in r²SCAN is usually too narrow, unless a real 4f level lies inside it."], "values": {"conductivity_W_per_m_K": 6.8, "conductivity_by_axis_W_per_m_K": {"a": 7.6, "b": 7.6, "c": 5.3}, "isotopically_pure_conductivity_W_per_m_K": 6.9, "conductivity_in_100_nm_grains_W_per_m_K": 4.6, "conductivity_by_axis_within_one_100_nm_grain_W_per_m_K": {"a": 5.4, "b": 5.4, "c": 3.0}, "frequency_below_which_heat_is_carried_in_100_nm_grains_cm-1": {"50%": 84, "90%": 176}, "percent_of_heat_by_the_lowest_three_branches_in_100_nm_grains": 75, "lattice_thermal_diffusivity_mm2_per_s": 3.0, "isochoric_heat_capacity_MJ_per_m3_K": 2.24, "heat_carriers": {"median_free_path_nm": 32, "median_speed_km_per_s": 2.7, "median_lifetime_ps": 11, "percent_of_heat_capacity_that_carries_half_the_heat": 1.5}, "frequency_below_which_heat_is_carried_cm-1": {"50%": 69, "90%": 148}, "percent_of_heat_by_frequency_cm-1": {"0 to 25": 7, "25 to 50": 28, "50 to 75": 20, "75 to 100": 20, "100 to 125": 10, "125 to 150": 6, "150 to 175": 3, "175 to 200": 2, "200 to 225": 1, "over 225": 4}, "percent_of_heat_by_branch": {"1": 28, "2": 24, "3": 30, "4": 5, "5": 5, "6": 2, "7 to 15": 5}, "modes_that_carry_the_most_heat": [{"branch": 3, "at": "q = (1/17, 0, 0)", "equivalent_wavevectors": 6, "frequency_cm-1": 32, "speed_km_per_s": 5.4, "lifetime_ps": 65, "percent_of_heat": 5.6}, {"branch": 3, "at": "q = (0, 0, 1/9)", "equivalent_wavevectors": 2, "frequency_cm-1": 29, "speed_km_per_s": 5.2, "lifetime_ps": 160, "percent_of_heat": 4.7}, {"branch": 3, "at": "q = (1/17, 0, 1/9)", "equivalent_wavevectors": 6, "frequency_cm-1": 44, "speed_km_per_s": 5.3, "lifetime_ps": 38, "percent_of_heat": 2.8}, {"branch": 1, "at": "q = (0, 1/17, 1/9)", "equivalent_wavevectors": 6, "frequency_cm-1": 24, "speed_km_per_s": 3.0, "lifetime_ps": 89, "percent_of_heat": 2.0}, {"branch": 1, "at": "q = (1/17, 0, 0)", "equivalent_wavevectors": 6, "frequency_cm-1": 17, "speed_km_per_s": 2.8, "lifetime_ps": 71, "percent_of_heat": 1.7}, {"branch": 3, "at": "q = (0, 1/17, 1/9)", "equivalent_wavevectors": 6, "frequency_cm-1": 43, "speed_km_per_s": 5.2, "lifetime_ps": 22, "percent_of_heat": 1.5}, {"branch": 3, "at": "q = (1/17, 1/17, 1/9)", "equivalent_wavevectors": 12, "frequency_cm-1": 62, "speed_km_per_s": 5.0, "lifetime_ps": 13, "percent_of_heat": 1.3}, {"branch": 1, "at": "q = (0, 2/17, 1/9)", "equivalent_wavevectors": 6, "frequency_cm-1": 37, "speed_km_per_s": 2.6, "lifetime_ps": 90, "percent_of_heat": 1.2}], "heat_capacity_weighted_anharmonic_linewidth_percent_of_frequency": 2.6, "cubic_forces_at_classical_thermal_displacements_percent_of_harmonic": 21, "four_phonon_percent_of_heat_carrying_phonons_scattering": 8, "tunnelling_percent_of_conductivity": 2}, "structure": {"cell": {"a": 3.9, "c": 6.737}, "sites": [["Sm", "2d", "1/3", "2/3", 0.2816], ["O", "2d", "1/3", "2/3", 0.6289], ["S", "1a", 0, 0, 0]], "relaxed_in": "r²SCAN", "starting_structure": "a measured one from the Crystallography Open Database"}, "ground_state": {"method": "r²SCAN", "program": "our DFT code", "energy_above_hull_meV_per_atom": 0, "magnetic_order_without_4f_moments": "none"}, "notes_on_the_results": {"notes": ["The conductivity would be 9% higher without four-phonon scattering, and 2% lower in the relaxation-time approximation.", "Our own correction for the longest sound waves, which phono3py's mesh samples poorly, gives 9% of the conductivity.", "Tunnelling isn't calculated again for the mean values without four-phonon scattering, with one isotope of each element and in grains, but is held at 0.16 W/(m K).", "By the fitted force constants, the lowest optical mode at Γ is 108 cm⁻¹, moving the atoms mostly perpendicular to c, with 98% of its kinetic energy on Sm; and the lowest mode of the waves that double the cell, at A, is 64 cm⁻¹, moving the atoms mostly perpendicular to c, with 92% of its kinetic energy on Sm.", "A separate calculation of its harmonic spectrum, by frozen waves, found no imaginary mode at its own wavevectors."]}, "run_times": {"this_property": ["Drawing of randomly displaced supercells: 1 s on 4 vCPUs (AMD EPYC).", "Our DFT code, r²SCAN single point, 116 runs: from 7 s (20 atoms, 2×2×2 k-mesh) to 20 s (30 atoms, 12 k-points) on 4 vCPUs (AMD EPYC), summing to 24 min.", "Our DFT code, r²SCAN single point, 2 runs (30 atoms, 18 k-points): 11 to 13 s each on 16 vCPUs (AMD EPYC).", "Our DFT code, r²SCAN DFPT permittivity and Born charges with their ground state (5 atoms, 144 k-points, 144-point k-mesh for the field's response in a reduced basis, 400-point k-mesh for the sum of the electric susceptibility): 57 s on 4 vCPUs (AMD EPYC).", "phono3py and FourPhonon, phonon Boltzmann transport with three-phonon scattering and randomly sampled four-phonon processes, after a fit of force constants to given forces (5 atoms, 2,601 three-phonon q-points): 2.2 min on 16 vCPUs (Intel Xeon).", "Together these used 2.4 vCPU-hours."]}}